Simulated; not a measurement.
{"molecule": "Mg(OEt)2", "what": "The cross section and rate for the ionisation of diethoxomagnesium by electrons, with its polarisability, in the gas", "formula": "C4H10MgO2", "ligands": {"OEt": "ethoxo"}, "about": "Each species is calculated as one molecule in vacuum, in its lowest form found. Molecules are chosen to fill series, and some have never been made.", "series": ["The ions of M(OEt)2, in the gas", "The ions of Mg(OEt)X, in the gas", "The ions of MgX2, in the gas", "The ions of MgH₂₋ₙ(OEt)ₙ, in the gas", "The ions of MgCl₂₋ₙ(OEt)ₙ, in the gas", "The ions of Mg(OH)₂₋ₙ(OEt)ₙ, in the gas"], "method": {"structure": "The lowest form found of the neutral, a singlet, from starts that the learned potential OrbMol-v2 proposed. It was relaxed in ωB97X-D3(BJ), in PySCF.", "cross_section": "The binary-encounter-Bethe (BEB) model of Kim and Rudd (Phys. Rev. A 50, 3954), a formula with no fitted constant, on the binding and kinetic energies of Hartree–Fock orbitals from PySCF 2.15.1. Those are in def2-TZVP. The level with the largest share (97%) of the orbital that ωB97X-D3(BJ)'s ion lacks is moved to ωB97M-V's vertical ionisation energy, as is any that lies above that, and the others keep Hartree–Fock's energies, which are often too deep. The rates depend strongly on those levels, so they're rougher than the peak. It's the total over all the ions that a collision gives, but leaves out excitation followed by autoionisation. Orbitals of like energies are listed together. Atoms beyond Ne have that basis uncontracted, and SBKJC core potentials, after Huo and Kim (Chem. Phys. Lett. 319, 576). Ionisation from those cores is left out.", "on_G₀W₀'s_levels": "The same sum, on ωB97X-D3(BJ)'s orbitals in that basis, with their binding energies from PySCF's G₀W₀ (density-fitted, by analytic continuation), and with no level moved. Each estimates a band of the photoelectron spectrum, without spin–orbit coupling, though beyond about 20 eV a real band often breaks up into satellites. Levels that DFT puts deeper than 40 eV only keep DFT's energies, and are marked so. A level's make-up is Löwdin's, in the free atoms' orbitals.", "dipole_and_polarisability": "ωB97M-V without its VV10 term, in PySCF, with all electrons in x2c-TZVPPall and diffuse functions. The polarisability is the electronic part alone, from the dipole in small static fields."}, "checks_against_measurements": ["On 13 measured peak cross sections of main-group molecules (etchants, CO2 and halides of Si, Ga, Ge and Sn), BEB on Hartree–Fock's levels is off by a mean of 1.54 Å² (20.6%), and it misses the limits that were set beforehand (20% in values, 50% in their differences, and 85% of those with the right sign). Its mean signed error is -9.8%, and its largest is 3.71 Å². Its differences between related molecules are 38% off, and 10 of the 11 that are clearly not zero have the right sign. On those 13, BEB on G₀W₀'s levels is off by 22.7%, and misses the limits too. On 7 more (alcohols, oxides of nitrogen and C2H2), which are too few to judge, the two are off by 12.5% and 20.6%, or 16.1% and 19.5% with a rough value for SiMe4.", "The rates, and the cross sections away from the peak, aren't checked.", "On 240 measured photoelectron bands up to 20 eV, of 50 small closed-shell molecules with no metal (matched in order), G₀W₀ is off by a mean of 0.24 eV (1.6%) and at most 1.0 eV, which passes the limit of 3% that was set beforehand. On 58 measured first bands of closed shells, many with heavy atoms, G₀W₀ is off by a mean of 0.15 eV (1.3%) and at most 0.5 eV, which passes the limit of 3% that was set beforehand. Radicals' aren't checked.", "On 16 measured polarisabilities (of hydrides, halides, three metallocenes and OsO4), ωB97M-V is off by a mean of 0.31 Å³ (3.6%), which passes the limit of 6% that was set beforehand, as do its trends. It had no case like this one, so this counts as unchecked."], "vertical_ionisation_energy_eV": {"ωB97M-V": 9.39, "PBE0-D3(BJ)": 8.74, "r²SCAN-D4": 8.35, "B2GP-PLYP-D3(BJ)": 9.25, "CCSD(T)": 9.62}, "Hartree–Fock_orbitals_[binding_eV,kinetic_eV,electrons]": [[10.8, 49.3, 4, "moved to the ionisation energy"], [11.0, 51.0, 4], [13.8, 32.4, 8], [15.1, 41.7, 4], [16.6, 40.1, 4], [16.8, 28.1, 4], [22.0, 39.2, 4], [26.7, 39.5, 4], [34.7, 68.8, 4], [305.6, 436.0, 8], [557.5, 794.4, 4]], "BEB_cross_section_Å²": {"10 eV": 0.139, "12 eV": 0.785, "15 eV": 2.21, "20 eV": 5.74, "30 eV": 11.1, "50 eV": 15.7, "70 eV": 16.8, "100 eV": 16.5, "200 eV": 13.3, "500 eV": 7.89, "1000 eV": 4.8}, "its_peak": {"eV": 78, "Å²": 16.9}, "BEB_rate_coefficient_for_Maxwellian_electrons_m³_per_s": {"kT = 2 eV": {"value": 4.1e-16, "with_the_methods'_highest_and_lowest_ionisation_energies": [3.7e-16, 6.7e-16]}, "kT = 3 eV": {"value": 3.2e-15, "with_the_methods'_highest_and_lowest_ionisation_energies": [3.1e-15, 4.4e-15]}, "kT = 5 eV": {"value": 2.1e-14, "with_the_methods'_highest_and_lowest_ionisation_energies": [2e-14, 2.5e-14]}, "kT = 10 eV": {"value": 1.1e-13, "with_the_methods'_highest_and_lowest_ionisation_energies": [1.1e-13, 1.2e-13]}}, "on_G₀W₀'s_levels": {"G₀W₀_levels_[binding_eV,kinetic_eV,electrons,make-up]": [[9.8, 52.9, 8, "72% O 2p"], [13.0, 32.8, 6, "47% C 2p, 36% H 1s"], [13.2, 31.8, 2, "51% C 2p, 37% H 1s"], [14.0, 41.0, 4, "56% C 2p, 31% O 2p"], [15.3, 40.4, 2, "38% C 2p, 38% O 2p"], [15.5, 40.7, 2, "40% O 2p, 36% C 2p"], [15.7, 27.4, 4, "60% C 2p, 26% H 1s"], [19.8, 40.7, 2, "31% H 1s, 30% C 2s"], [19.9, 40.5, 2, "30% C 2s, 30% H 1s"], [23.5, 41.1, 4, "49% C 2s, 26% H 1s"], [29.5, 68.6, 4, "64% O 2s"], [279.6, 435.6, 8, "99% C 1s", "DFT's"], [521.3, 793.8, 4, "100% O 1s", "DFT's"]], "BEB_cross_section_Å²": {"10 eV": 0.0684, "12 eV": 0.885, "15 eV": 2.67, "20 eV": 6.72, "30 eV": 12.6, "50 eV": 17.4, "70 eV": 18.5, "100 eV": 18.1, "200 eV": 14.4, "500 eV": 8.52, "1000 eV": 5.17}, "its_peak": {"eV": 75, "Å²": 18.5}, "BEB_rate_coefficient_for_Maxwellian_electrons_m³_per_s": {"kT = 2 eV": 4.7e-16, "kT = 3 eV": 3.8e-15, "kT = 5 eV": 2.4e-14, "kT = 10 eV": 1.3e-13}, "agreement": "Its first level, at 9.75 eV, is 4% above ωB97M-V's vertical ionisation energy. Its peak is 10% above that on Hartree–Fock's levels, and its rate at kT = 3 eV is 17% above theirs."}, "in_ωB97M-V": {"dipole_moment_D": 0.02, "mean_polarisability_Å³": 12.1}, "atoms_in_ωB97X-D3(BJ)_Å": "Mg 0.000 0.000 0.000; C 3.526 -1.684 -0.050; C 2.138 -2.300 -0.196; O 1.130 -1.349 -0.117; H 3.704 -0.941 -0.845; H 3.622 -1.174 0.923; H 4.313 -2.453 -0.115; H 1.999 -3.069 0.591; H 2.081 -2.837 -1.165; C -3.303 1.804 1.073; C -2.117 2.314 0.260; O -1.133 1.346 0.104; H -2.976 1.493 2.079; H -4.073 2.585 1.187; H -3.765 0.935 0.578; H -1.695 3.210 0.759; H -2.478 2.655 -0.732", "run_times": ["ωB97X-D3(BJ) relaxations of a neutral species, with its vibrations, and its single points in four functionals and with spin–orbit coupling, and its ions at that structure, its Hartree–Fock orbitals and its dipole in small fields, in PySCF (17 atoms): 425 s on 8 vCPUs (Intel Xeon).", "ωB97X-D3(BJ) single points of a neutral and its cation, with the neutral's Hartree–Fock orbitals and G0W0 levels, in PySCF (17 atoms): 46 s on 8 vCPUs (AMD EPYC)."]}